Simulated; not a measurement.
{"series": "Added F atoms in amorphous In–Ga–Zn oxide (In:Ga:Zn = 1:3:6)", "what_changes": "the site", "about": "These values are gathered from the members' own records, and the series may have further members that aren't given here. A pair of members is compared in the methods that have both. The methods disagree on it if two put it in opposite orders, each by more than any stated margin, and it's otherwise too close to tell if one is within that margin. Signs are counted likewise. A percentage is null where the mean size is within the margin. Agreement between methods doesn't show that they're right.", "quantities": [{"quantity": "the formation energy at charge −1, in eV", "methods_and_checks": ["Plane-wave PAW DFT in our DFT code, in periodic amorphous cells of about 72 metal atoms that a learned potential quenched and r²SCAN relaxed. r²SCAN found the structures, and the hybrids are single points there. DD-PBE0 has 1/ε∞ of exact exchange, and HISS is a double range-separated hybrid. Each site is an O that was chosen at random, apart from its cell's others. \"HSE06, relaxed\" is no single point, but has each structure converged again in HSE06. At each charge DFT relaxed starting structures about the site. Where a first round of those gave a form of the wanted sort, with an even number of electrons, a learned potential proposed more. The lowest form of that sort was taken, which needn't be the lowest in the cell. Where hops were searched, it then settled, step by step, into any lower minimum that it reaches with its charge kept, either over less than 0.2 eV or, if that minimum is no hop away, by a way no higher than its lowest hop. The film wasn't annealed about it. Only the ion F⁻ was searched, between the film's atoms or in the place of an O that it pushes out. The first starts lay within about 3.5 Å of the chosen O, and were followed wherever they relaxed to. A formation energy has the Fermi level at the same method's conduction edge, counts F from ½F₂ at rest, and has Kumagai and Oba's correction for a charge's images. A site that has no such form, as one that traps nothing, has no value. At 30 sites of ten such defects in three compositions, r²SCAN's search was repeated with up to twice the starts and other random shakes. Of their 55 forms, 51 kept their energy within 0.05 eV. The other four differed by 0.3 to 0.5 eV (20 to 35% of r²SCAN's mean gap), two each way, so a search can miss a lower form. In cells four times as large, relaxed again in r²SCAN at the lower cutoff and with no new search, 55 formation energies moved by 0.13 eV, and 39 levels by 0.12 (root mean squares; both about 9% of that gap). Those of charged added O, of two holes and of two trapped electrons moved by up to 0.5. At the same structures, 16 r²SCAN levels differed in VASP by 0.04 eV, and 47 formation energies by 0.08 (root mean squares; 3 and 6% of that gap). No energy or level of this defect in an amorphous film was compared with a measurement, so those and their trends with composition are unchecked. In crystals, the enthalpies of making ZnF₂ and GaF₃ from their metals' oxides and F₂, with O₂ given off, were compared with measured ones, at 298 K and with r²SCAN's harmonic modes. HSE06's were 2.5% off (0.05 eV for each F; a root mean square), within our bar of 0.2 eV, r²SCAN's and DD-PBE0's 3%, and HISS's 6%. HSE06's gap of amorphous InGaZnO₄ is 21% under measured ones, and DD-PBE0's and HISS's are 8 to 9% over."], "members": [{"member": "cell 1, site 139", "note": "Its own metals are In2.", "r²SCAN": -4.24, "HSE06": -4.24, "DD-PBE0": -4.76, "HISS": -4.91, "HSE06, relaxed": -4.27}, {"member": "cell 1, site 88", "note": "Its own metals are InZn2.", "r²SCAN": -3.72, "HSE06": -3.69, "DD-PBE0": -4.16, "HISS": -4.14, "HSE06, relaxed": -3.72}, {"member": "cell 2, site 146", "note": "Its own metals are Ga2.", "r²SCAN": -3.4, "HSE06": -3.4, "DD-PBE0": -3.91, "HISS": -4.03, "HSE06, relaxed": -3.42}, {"member": "cell 2, site 80", "note": "Its own metals are InZn2.", "r²SCAN": -3.06, "HSE06": -3.05, "DD-PBE0": -3.57, "HISS": -3.74, "HSE06, relaxed": -3.07}, {"member": "cell 3, site 112", "note": "Its own metals are GaZn.", "r²SCAN": -3.52, "HSE06": -3.53, "DD-PBE0": -4.04, "HISS": -4.12, "HSE06, relaxed": -3.55}, {"member": "cell 3, site 120", "note": "Its own metals are GaZn.", "r²SCAN": -3.33, "HSE06": -3.31, "DD-PBE0": -3.78, "HISS": -3.82, "HSE06, relaxed": -3.32}, {"member": "cell 4, site 108", "note": "Its own metals are GaZn.", "r²SCAN": -3.63, "HSE06": -3.73, "DD-PBE0": -4.25, "HISS": -4.42, "HSE06, relaxed": -3.74}, {"member": "cell 4, site 70", "note": "Its own metals are Zn3.", "r²SCAN": -3.51, "HSE06": -3.49, "DD-PBE0": -4.0, "HISS": -4.1, "HSE06, relaxed": -3.57}, {"member": "cell 5, site 106", "note": "Its own metals are InZn2.", "r²SCAN": -3.24, "HSE06": -3.27, "DD-PBE0": -3.8, "HISS": -4.02, "HSE06, relaxed": -3.29}, {"member": "cell 5, site 132", "note": "Its own metals are Zn3.", "r²SCAN": -3.27, "HSE06": -3.27, "DD-PBE0": -3.79, "HISS": -3.95, "HSE06, relaxed": -3.3}, {"member": "cell 6, site 73", "note": "Its own metals are GaZn3. A form of it settled lower while its hops were searched.", "r²SCAN": -3.2, "HSE06": -3.1, "DD-PBE0": -3.55, "HISS": -3.47, "HSE06, relaxed": -3.12}, {"member": "cell 6, site 96", "note": "Its own metals are GaZn2.", "r²SCAN": -3.47, "HSE06": -3.47, "DD-PBE0": -3.99, "HISS": -4.14, "HSE06, relaxed": -3.49}, {"member": "cell 7, site 73", "note": "Its own metals are InGaZn2.", "r²SCAN": -3.25, "HSE06": -3.23, "DD-PBE0": -3.74, "HISS": -3.83, "HSE06, relaxed": -3.24}, {"member": "cell 7, site 91", "note": "Its own metals are Zn2.", "r²SCAN": -3.22, "HSE06": -3.25, "DD-PBE0": -3.75, "HISS": -3.83, "HSE06, relaxed": -3.27}, {"member": "cell 8, site 103", "note": "Its own metals are Zn3.", "r²SCAN": -3.6, "HSE06": -3.62, "DD-PBE0": -4.14, "HISS": -4.26, "HSE06, relaxed": -3.64}, {"member": "cell 8, site 132", "note": "Its own metals are Zn3.", "r²SCAN": -3.6, "HSE06": -3.62, "DD-PBE0": -4.14, "HISS": -4.26, "HSE06, relaxed": -3.64}], "agreement": {"margin": 0.05, "all methods": {"on_each_member's_sign": {"agree": 16, "disagree": 0}, "on_each_pair's_order": {"agree": 93, "disagree": 6, "too_close_to_tell": 21}}, "HSE06 against r²SCAN": {"on_each_member's_sign": {"agree": 16, "disagree": 0}, "on_each_pair's_order": {"agree": 101, "disagree": 0, "too_close_to_tell": 19}, "mean_difference": -0.000625, "mean_absolute_difference_as_percent_of_the_mean_size": 0.7, "mean_absolute_difference_in_changes_between_members_as_percent_of_their_mean_size": 13.9}, "DD-PBE0 against r²SCAN": {"on_each_member's_sign": {"agree": 16, "disagree": 0}, "on_each_pair's_order": {"agree": 97, "disagree": 1, "too_close_to_tell": 22}, "mean_difference": -0.507, "mean_absolute_difference_as_percent_of_the_mean_size": 14.7, "mean_absolute_difference_in_changes_between_members_as_percent_of_their_mean_size": 20.3}, "HISS against r²SCAN": {"on_each_member's_sign": {"agree": 16, "disagree": 0}, "on_each_pair's_order": {"agree": 93, "disagree": 6, "too_close_to_tell": 21}, "mean_difference": -0.611, "mean_absolute_difference_as_percent_of_the_mean_size": 17.7, "mean_absolute_difference_in_changes_between_members_as_percent_of_their_mean_size": 45.3}, "HSE06, relaxed against r²SCAN": {"on_each_member's_sign": {"agree": 16, "disagree": 0}, "on_each_pair's_order": {"agree": 100, "disagree": 0, "too_close_to_tell": 20}, "mean_difference": -0.0244, "mean_absolute_difference_as_percent_of_the_mean_size": 1.1, "mean_absolute_difference_in_changes_between_members_as_percent_of_their_mean_size": 14.3}}}, {"quantity": "the barrier of the lowest hop found at charge −1 (F moves to another place), in eV", "methods_and_checks": ["Plane-wave PAW DFT in our DFT code, in periodic amorphous cells of about 72 metal atoms that a learned potential quenched and r²SCAN relaxed. r²SCAN found the structures, and the hybrids are single points there. DD-PBE0 has 1/ε∞ of exact exchange, and HISS is a double range-separated hybrid. Each site is an O that was chosen at random, apart from its cell's others. \"HSE06, relaxed\" is no single point, but has each structure converged again in HSE06. At each charge DFT relaxed starting structures about the site. Where a first round of those gave a form of the wanted sort, with an even number of electrons, a learned potential proposed more. The lowest form of that sort was taken, which needn't be the lowest in the cell. Where hops were searched, it then settled, step by step, into any lower minimum that it reaches with its charge kept, either over less than 0.2 eV or, if that minimum is no hop away, by a way no higher than its lowest hop. The film wasn't annealed about it. Only the ion F⁻ was searched, between the film's atoms or in the place of an O that it pushes out. The first starts lay within about 3.5 Å of the chosen O, and were followed wherever they relaxed to. A hop moves the defect by over 1.5 Å, or changes which anions are bonded to each other. It keeps its charge all the way, and in r²SCAN has a barrier back of at least 0.15 eV. Ways on which the charge leaves for a band weren't aimed at, and don't count. A move of under 2.5 Å counts only if the ion both loses a metal and gains one. Changing places with an O was hardly searched. A hop may only cross the void that it's in, and leaving that can take several times as much, so the lowest doesn't show how mobile it is. A hop's barrier is r²SCAN's highest saddle over the start, with no zero-point energy or correction for images. Where it has several, those within 0.1 eV of that one were tested too, and some lower ones, as where its prefactor is large. Its rate adds the waiting time over any of them that lengthens the wait by a quarter or more in some method. An untested one may still be the slowest. A rate is along that one way, and counts no time in any minimum but the start. A hop's end may fall further. A single hop may be undone, so these aren't the activation energies of diffusion. A hop is a site's lowest of its sort in r²SCAN, even where the defect would sooner ionise. A site has no value where none of that sort was converged, and may have none where its search suggests a lower one, so those that have one needn't be typical. Nor has it one in a method in which the hop is shallow, with a filled level at its start or a counted saddle over the conduction edge or within 0.3 eV of it. Of a site's hops that end with the same sort of bonds among anions, only the lowest counts, and none does where a lower way was left unjoined. At 14 sites of seven such defects in two compositions, r²SCAN's search was repeated with about twice the starts and paths. Two, of F and Cl in an O's place, found lower starts and hadn't ended. Of the others' 14 lowest barriers, eight stayed within 0.05 eV, and six fell, by 3 to 23%, so a lower hop is often missed. Converged again in cells four times as large, in r²SCAN at the lower cutoff, 13 barriers moved by 0.06 eV (root mean square; 4% of their mean), and one of them by about 20%. Another, which moves 26 atoms, didn't converge there. At the same structures, 94 r²SCAN barriers, none of them O₂'s, differed in VASP by 0.05 eV (root mean square; 4% of their mean), and the oxide ion's by 9%. Against the RPA at the same structures, 131 barriers of F, Cl, N₂ and the oxide ion differed by 8% in r²SCAN, 4% in HSE06, 5% in DD-PBE0 and 14% in HISS (root mean squares, over their mean of 1.3 eV). These defects' prefactors weren't tested, and nor was the harmonic approximation. We know of no measured barrier or rate that is surely this defect's, so these values are unchecked."], "members": [{"member": "cell 1, site 139", "note": "Its own metals are In2.", "r²SCAN": 1.87, "HSE06": 1.95, "DD-PBE0": 1.99, "HISS": 2.11, "HSE06, relaxed": 1.94}, {"member": "cell 1, site 88", "note": "Its own metals are InZn2.", "r²SCAN": 0.89, "HSE06": 0.87, "DD-PBE0": 0.88, "HISS": 0.92, "HSE06, relaxed": 0.86}, {"member": "cell 2, site 146", "note": "Its own metals are Ga2.", "r²SCAN": 0.8, "HSE06": 0.85, "DD-PBE0": 0.88, "HISS": 1.0, "HSE06, relaxed": 0.85}, {"member": "cell 2, site 80", "note": "Its own metals are InZn2.", "r²SCAN": 0.39, "HSE06": 0.44, "DD-PBE0": 0.46, "HISS": 0.53, "HSE06, relaxed": 0.44}, {"member": "cell 3, site 112", "note": "Its own metals are GaZn.", "r²SCAN": 1.08, "HSE06": 1.12, "DD-PBE0": 1.14, "HISS": 1.18, "HSE06, relaxed": 1.12}, {"member": "cell 3, site 120", "note": "Its own metals are GaZn.", "r²SCAN": 0.23, "HSE06": 0.18, "DD-PBE0": 0.14, "HISS": 0.0, "HSE06, relaxed": 0.18}, {"member": "cell 4, site 108", "note": "Its own metals are GaZn.", "r²SCAN": 0.22, "HSE06": 0.25, "DD-PBE0": 0.25, "HISS": 0.26, "HSE06, relaxed": 0.25}, {"member": "cell 5, site 106", "note": "Its own metals are InZn2.", "r²SCAN": 0.41, "HSE06": 0.42, "DD-PBE0": 0.43, "HISS": 0.47, "HSE06, relaxed": 0.43}, {"member": "cell 5, site 132", "note": "Its own metals are Zn3.", "r²SCAN": 1.31, "HSE06": 1.29, "DD-PBE0": 1.26, "HISS": 1.15, "HSE06, relaxed": 1.29}, {"member": "cell 6, site 73", "note": "Its own metals are GaZn3. It starts from a lower form than the first search's, into which it settled.", "r²SCAN": 0.9, "HSE06": 0.89, "DD-PBE0": 0.88, "HISS": 0.88, "HSE06, relaxed": 0.89}, {"member": "cell 6, site 96", "note": "Its own metals are GaZn2.", "r²SCAN": 1.02, "HSE06": 1.09, "DD-PBE0": 1.16, "HISS": 1.39, "HSE06, relaxed": 1.09}, {"member": "cell 7, site 73", "note": "Its own metals are InGaZn2.", "r²SCAN": 0.42, "HSE06": 0.45, "DD-PBE0": 0.47, "HISS": 0.49, "HSE06, relaxed": 0.44}, {"member": "cell 7, site 91", "note": "Its own metals are Zn2.", "r²SCAN": 0.61, "HSE06": 0.64, "DD-PBE0": 0.63, "HISS": 0.57, "HSE06, relaxed": 0.64}, {"member": "cell 8, site 103", "note": "Its own metals are Zn3.", "r²SCAN": 0.99, "HSE06": 1.06, "DD-PBE0": 1.11, "HISS": 1.34, "HSE06, relaxed": 1.07}, {"member": "cell 8, site 132", "note": "Its own metals are Zn3. This hop was found by the search from another site of its cell, which reached the same start.", "r²SCAN": 0.99, "HSE06": 1.06, "DD-PBE0": 1.11, "HISS": 1.34, "HSE06, relaxed": 1.07}], "agreement": {"margin": 0.05, "all methods": {"on_each_member's_sign": {"agree": 14, "disagree": 0, "too_close_to_tell": 1}, "on_each_pair's_order": {"agree": 87, "disagree": 8, "too_close_to_tell": 10}}, "HSE06 against r²SCAN": {"on_each_member's_sign": {"agree": 15, "disagree": 0}, "on_each_pair's_order": {"agree": 94, "disagree": 0, "too_close_to_tell": 11}, "mean_difference": 0.0287, "mean_absolute_difference_as_percent_of_the_mean_size": 5.2, "mean_absolute_difference_in_changes_between_members_as_percent_of_their_mean_size": 9.0}, "DD-PBE0 against r²SCAN": {"on_each_member's_sign": {"agree": 15, "disagree": 0}, "on_each_pair's_order": {"agree": 92, "disagree": 0, "too_close_to_tell": 13}, "mean_difference": 0.044, "mean_absolute_difference_as_percent_of_the_mean_size": 8.2, "mean_absolute_difference_in_changes_between_members_as_percent_of_their_mean_size": 15.7}, "HISS against r²SCAN": {"on_each_member's_sign": {"agree": 14, "disagree": 0, "too_close_to_tell": 1}, "on_each_pair's_order": {"agree": 87, "disagree": 8, "too_close_to_tell": 10}, "mean_difference": 0.1, "mean_absolute_difference_as_percent_of_the_mean_size": 19.8, "mean_absolute_difference_in_changes_between_members_as_percent_of_their_mean_size": 41.5}, "HSE06, relaxed against r²SCAN": {"on_each_member's_sign": {"agree": 15, "disagree": 0}, "on_each_pair's_order": {"agree": 92, "disagree": 0, "too_close_to_tell": 13}, "mean_difference": 0.0287, "mean_absolute_difference_as_percent_of_the_mean_size": 5.4, "mean_absolute_difference_in_changes_between_members_as_percent_of_their_mean_size": 9.4}}}]}